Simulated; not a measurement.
{"formula": "ZnInAlTeSe3", "space_group": "P1", "property": "Seebeck coefficient against doping and temperature", "of": {"carriers": "electrons"}, "method": {"name": "Boltzmann equation at a constant relaxation time, on HSE06's bands with spin–orbit coupling, as our own script fitted them to its levels and r²SCAN's", "program": "The DFT code and BoltzTraP2 26.3.1", "known_error": "In our only tests with gaps over 1 eV in r²SCAN, on three oxides and TiCoSb, whose gaps reach 2.2 eV, it fell short of all 14 measured coefficients, typically by a third."}, "notes": ["BoltzTraP2 interpolated the bands from 604 k-points that symmetry leaves distinct, and misses further points near the edges by about 1 meV.", "Each mass is that of one parabolic band with as many electrons and the same conductivity or Seebeck coefficient.", "The values without an axis are for grains of all orientations side by side. In so low a symmetry the axes are the conductivity's principal ones, which are found anew at each doping and temperature.", "While one sign of carrier conducts, the coefficient depends on how the relaxation time changes with energy, and not on its length. The second set of values has scattering in proportion to the density of states, which in doped crystals missed measurements by more, nearly always falling short, and sometimes had the wrong sign.", "Doping only moves the Fermi level in the static crystal's bands, which is crude at 10²¹ per cm³. Phonon drag and polarons are left out, and whether the crystal can be so doped or so heated isn't calculated.", "The remaining notes are on the crystal's structure and ground state.", "The gap in r²SCAN+rVV10 is typically 20 to 30% too narrow, by our tests."], "caution": "Some of these results are doubtful; see the notes after them.", "structure": {"cell": {"a": 5.679, "b": 5.689, "c": 7, "alpha": 112.79, "beta": 113.14, "gamma": 90.7}, "sites": [["Zn", "1a", 0, 0, 0], ["In", "1a", 0.2275, 0.7398, 0.4872], ["Al", "1a", 0.4854, 0.516, 0.0021], ["Te", "1a", 0.6385, 0.1592, 0.73], ["Se", "1a", 0.1011, 0.6071, 0.7556], ["Se", "1a", 0.3877, 0.3604, 0.2429], ["Se", "1a", 0.8361, 0.891, 0.2421]], "relaxed_in": "r²SCAN+rVV10", "starting_structure": "a calculated one from the Open Quantum Materials Database"}, "values": {"net_doping_per_cm3": [1e+18, 1e+19, 1e+20, 1e+21], "seebeck_coefficient_microvolt_per_K": {"300 K": [-280, -111, -40, null], "600 K": [-373, -188, -86, null], "900 K": [-448, -260, -137, null]}, "seebeck_coefficient_with_scattering_by_density_of_states_microvolt_per_K": {"300 K": [-230, -72, 19, null], "600 K": [-313, -130, 8, null], "900 K": [-367, -176, -18, null]}, "seebeck_coefficient_by_axis_microvolt_per_K": {"best conducting": {"300 K": [-280, -111, -41, null], "600 K": [-374, -189, -91, null], "900 K": [-452, -265, -148, null]}, "second": {"300 K": [-280, -112, -44, null], "600 K": [-376, -191, -93, null], "900 K": [-453, -266, -144, null]}, "third": {"300 K": [-279, -110, -35, null], "600 K": [-370, -184, -72, null], "900 K": [-436, -246, -110, null]}}, "conductivity_over_relaxation_time_1e18_per_ohm_m_s": {"300 K": [0.14, 1.4, 9.5, null], "600 K": [0.13, 1.2, 9.0, null], "900 K": [0.11, 1.1, 8.0, null]}, "conductivity_over_relaxation_time_by_axis_1e18_per_ohm_m_s": {"best conducting": {"300 K": [0.17, 1.6, 11, null], "600 K": [0.15, 1.5, 11, null], "900 K": [0.13, 1.3, 9.7, null]}, "second": {"300 K": [0.14, 1.3, 9.5, null], "600 K": [0.12, 1.2, 9.1, null], "900 K": [0.11, 1.0, 8.1, null]}, "third": {"300 K": [0.13, 1.2, 7.8, null], "600 K": [0.11, 1.1, 7.1, null], "900 K": [0.095, 0.9, 6.0, null]}}, "fermi_level_above_the_conduction_band_bottom_eV": {"300 K": [-0.01, 0.08, 0.33, null], "600 K": [-0.09, 0.05, 0.3, null], "900 K": [-0.2, -0.01, 0.25, null]}, "conductivity_mass_in_electron_masses": {"300 K": [0.2, 0.21, 0.3, null], "600 K": [0.22, 0.23, 0.31, null], "900 K": [0.25, 0.26, 0.35, null]}, "seebeck_mass_in_electron_masses": {"300 K": [0.19, 0.19, 0.29, null], "600 K": [0.2, 0.2, 0.33, null], "900 K": [0.23, 0.25, 0.39, null]}, "highest_power_factor_over_relaxation_time_1e10_W_per_m_K2_s": {"300 K": 3.5, "600 K": 14, "900 K": 29}, "doping_at_that_power_factor_per_cm3": {"300 K": 4e+20, "600 K": 5e+20, "900 K": 6e+20}, "seebeck_coefficient_at_that_power_factor_microvolt_per_K": {"300 K": -37, "600 K": -72, "900 K": -100}, "with_a_coefficient_of_at_least_100_microvolt_per_K": {"highest_power_factor_over_relaxation_time_1e10_W_per_m_K2_s": {"300 K": 1.7, "600 K": 5.2}, "doping_at_that_power_factor_per_cm3": {"300 K": 7e+18, "600 K": 5e+19}, "seebeck_coefficient_at_that_power_factor_microvolt_per_K": {"300 K": -137, "600 K": -101}}, "gap_of_these_bands_eV": 2.05}, "ground_state": {"method": "r²SCAN+rVV10", "program": "dft", "energy_above_hull_meV_per_atom": 33, "magnetic_order": "none"}, "notes_on_the_results": {"notes": ["The bands are r²SCAN's, corrected by a fit to HSE06's own levels at 46 k-points. Near the edges the fit misses a point that is left out of it by about 2 meV, on average.", "The bands have a gap of 2.05 eV, against a gap of 1.68 eV in r²SCAN with spin–orbit coupling.", "Within 0.3 eV of their bottom, the conduction bands have minima at Γ (one valley).", "A null Seebeck coefficient at one doping is where the Fermi level would lie over 0.5 eV beyond the gap, which wasn't calculated.", "The highest power factor is sought among the dopings of 10¹⁷ to 10²¹ per cm³ that give the coefficient the carriers' own sign, and leave the Fermi level within 0.5 eV of the gap. At 300, 600 and 900 K it is still rising at one of those limits. At 300 and 600 K its coefficient is under 100 μV/K in size, so the carriers' own conduction of heat would leave a poor thermoelectric."]}, "run_times": {"this_property": ["r²SCAN single point, 2 runs (7 atoms): 15 s (4×4×4 k-mesh) and 41 s (240 k-points) on 4 vCPUs (AMD EPYC).", "r²SCAN single point with band energies (7 atoms, 4×4×4 k-mesh, bands at 202 k-points): 16 s on 16 vCPUs (AMD EPYC).", "r²SCAN single point with band energies (7 atoms, 4×4×4 k-mesh, bands at 7 k-points): 14 s on 4 vCPUs (AMD EPYC).", "r²SCAN+SOC single point with band energies, 8 runs (7 atoms, 4×4×4 k-mesh): from 8 s (bands at 7 k-points) to 56 s (bands at 128 k-points) on 16 vCPUs, summing to 3.8 min.", "Gaussian-process model of a hybrid's correction to the bands, 3 runs: 3 to 4 s each on 4 vCPUs (Intel Xeon), summing to 10 s.", "HSE06+SOC single point with band energies, 2 runs (7 atoms, 3×3×3 k-mesh, light settings): 79 s (bands at 18 k-points) and 2.5 min (bands at 14 k-points) on 16 vCPUs.", "BoltzTraP2, band interpolation and Boltzmann transport (7 atoms, 12 bands, 604 irreducible k-points): 13 s on 4 vCPUs (Intel Xeon).", "BoltzTraP2, band interpolation and search for valleys (7 atoms, 12 bands, 604 irreducible k-points): 9 s on 4 vCPUs (Intel Xeon).", "Together these used 2.2 vCPU-hours."]}}